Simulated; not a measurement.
{"formula": "PbCd(BO3)2", "space_group": "R-3", "property": "relaxed structure and formation energy", "method": {"name": "r²SCAN", "program": "dft", "known_error": "On oxides and halides in our tests, it missed measured formation enthalpies by 0.07 eV per atom and volumes by 1% on average. Its competing phases and elements may have used any of our builds. Put on one zero, their energies agreed within 0.13 meV per atom in nine of ten, but about one magnetic run in fifty ended in another state."}, "notes": ["A learned potential took the relaxation's first steps, and DFT finished it. No distortion of lower symmetry was looked for, except any that an order of spins or orbitals brings, so the crystal may be unstable against one.", "The values with spin–orbit coupling rest on a further run, with no atom moved. All the others leave it out. In our tests on four compounds of Pb, formation energies lay 0.12 eV per atom below measured enthalpies on average without the coupling, and 0.03 below with it.", "The hull is built from a list of measured and predicted phases of these elements, in the same method. Most of those were relaxed by a learned potential and then loosely by DFT, which in a few left the potential's cell as it was.", "Without spin–orbit coupling, which lowers free atoms of Tl, Pb, Bi and Po, the cohesive energy is too high.", "The formation energy is relative to fcc Pb, hcp Cd, α-rhombohedral B and O₂ molecules.", "Our list of phases has no other structure of this formula, so none was compared.", "The gap of an oxide of Zn, Cd, In or tetravalent Sn in r²SCAN is often half the real one."], "structure": {"cell": {"a": 4.934, "c": 16.084}, "sites": [["Pb", "3a", 0, 0, 0], ["Cd", "3b", 0, 0, 0.5], ["B", "6c", 0, 0, 0.2554], ["O", "18f", 0.0085, 0.2831, 0.7459]], "relaxed_in": "r²SCAN", "before_relaxation": {"source": "a calculated one, made by putting other elements into a structure from the Materials Project or the Crystallography Open Database and relaxing it with the learned potential PET-OMat", "space_group": "R-3", "cell": {"a": 5, "c": 16.397}, "sites": [["Pb", "3a", 0, 0, 0], ["Cd", "3b", 0, 0, 0.5], ["B", "6c", 0, 0, 0.2558], ["O", "18f", 0.007, 0.2808, 0.7457]]}}, "values": {"formation_energy_eV_per_atom": -1.896, "energy_above_hull_meV_per_atom": 0, "cohesive_energy_eV_per_atom": 5.23, "band_gap_eV": 1.78, "gap_is_direct": false, "least_direct_gap_eV": 2.37, "density_g_per_cm3": 6.42, "volume_Å3_per_atom": 11.3, "magnetic_order": "none", "formation_energy_with_spin_orbit_eV_per_atom": -1.868, "band_gap_with_spin_orbit_eV": 1.79, "least_direct_gap_with_spin_orbit_eV": 2.37, "dimensions_of_bonding": 3, "is_polar": false, "nearest_neighbours_Å": {"B–O": 1.38, "Pb–O": 2.18, "Cd–O": 2.3}, "neighbours": {"Pb": "6 O at 2.18 Å [PbO₆ octahedron]", "Cd": "6 O at 2.30 Å [CdO₆ octahedron, angles 87 to 93°]", "B": "3 O at 1.38 Å", "O": "1 B at 1.38 Å, 1 Pb at 2.18 Å and 1 Cd at 2.30 Å"}, "shortest_distances_of_other_pairs_Å": {"Pb–Cd": 3.91}, "lowest_mixture_of_other_formulas": [{"formula": "PbCd2B6O12", "space_group": "P2_1/c", "share_of_atoms": 0.7, "formation_energy_eV_per_atom": -2.271}, {"formula": "PbCdO3", "space_group": "R-3", "share_of_atoms": 0.167, "formation_energy_eV_per_atom": -1.124, "structure_is_by_analogy": true}, {"formula": "PbO2", "space_group": "P4_2/mnm", "share_of_atoms": 0.1, "formation_energy_eV_per_atom": -0.964, "structure_is_from": "the Materials Project"}, {"formula": "O2", "space_group": "C2/m", "share_of_atoms": 0.033, "formation_energy_eV_per_atom": -0.028, "structure_is_from": "the Materials Project"}], "energy_above_that_mixture_meV_per_atom": -21}, "notes_on_the_results": {"notes": ["Through its 6 O, Pb shares corners with 6 Cd and 6 B. Through its 6 O, Cd shares corners with 6 Pb and 6 B. Through its 3 O, B shares corners with 3 Pb and 3 Cd.", "The relaxed crystal is itself among the listed phases, one from Alexandria.", "No moments survive from a start with parallel spins.", "The band gap is indirect, from the zone-boundary point k = (0, 0.5, 1) to Γ. The least direct gap lies at Γ. Here k is in the reciprocal axes of the conventional cell."]}, "run_times": {"relaxation_and_ground_state": ["The learned potential PET-MAD, first guess at the structure, which DFT may not use (10 atoms): 15 s on 4 vCPUs (AMD EPYC).", "r²SCAN single point, 3 runs (10 atoms): from 7 s (4×4×4 k-mesh) to 11 s (432 k-points) on 4 vCPUs (AMD EPYC), summing to 26 s.", "r²SCAN relaxation (10 atoms, 98 k-points, 6 steps): 10 s on 4 vCPUs (AMD EPYC).", "r²SCAN single point with band energies, 2 runs (10 atoms, 98 k-points): 7 s (bands at 31 k-points) and 12 s (bands at 138 k-points) on 4 vCPUs (AMD EPYC).", "r²SCAN+SOC single point with band energies (10 atoms, 4×4×4 k-mesh, bands at 9 k-points): 11 s on 4 vCPUs (AMD EPYC).", "Together these used 5.4 vCPU-minutes."]}}